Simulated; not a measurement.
{"formula": "TaPd15Sn4", "space_group": "P4/mmm", "property": "Mössbauer parameters", "of": {"nucleus": "119Sn"}, "method": {"name": "r²SCAN", "program": "dft", "known_error": "In our tests its isomer shifts missed 27 measured ones by 0.12 mm/s on average, and its splittings were typically a quarter off, and too large for tin(II)."}, "notes": ["The parameters are for atoms at rest. Velocities are for the γ ray of 23.87 keV. The splitting has the sign of eQVzz, for the excited level's tabulated quadrupole moment Q of −132 mb (Stone, IAEA, INDC(NDS)-0833, 2021). A site's number counts its element's sites in the structure's order.", "The isomer shift is against CaSnO₃ or SnO₂, from the density at the nucleus by a straight line that is fitted to the measured shifts of 27 sites. How well it ranks similar crystals hasn't been tested.", "Spin–orbit coupling is left out, which can move the gradients at and beside Ta and Sn. In our tests it moved some heavy elements' by next to nothing, and Bi's in Bi₂Se₃ by over half."], "caution": "Some of these results are doubtful; see the notes after them.", "values": {"sites": {"Sn1": {"isomer_shift_mm_per_s": 1.68, "quadrupole_splitting_mm_per_s": -0.1, "Vzz_1e21_V_per_m2": 1.23, "asymmetry": 0, "Vzz_axis": "along c"}, "Sn2": {"isomer_shift_mm_per_s": 1.69, "quadrupole_splitting_mm_per_s": null}}, "mean_isomer_shift_mm_per_s": 1.68}, "structure": {"cell": {"a": 3.984, "c": 19.977}, "sites": [["Ta", "1a", 0, 0, 0], ["Pd", "1c", 0.5, 0.5, 0], ["Pd", "2e", 0, 0.5, 0.5], ["Pd", "2h", 0.5, 0.5, 0.1959], ["Pd", "2h", 0.5, 0.5, 0.3987], ["Pd", "4i", 0, 0.5, 0.0941], ["Pd", "4i", 0, 0.5, 0.2984], ["Sn", "2g", 0, 0, 0.2014], ["Sn", "2g", 0, 0, 0.4004]], "relaxed_in": "r²SCAN", "starting_structure": "a calculated one from the Alexandria database"}, "ground_state": {"method": "r²SCAN", "program": "dft", "energy_above_hull_meV_per_atom": 0, "magnetic_order": "none"}, "notes_on_the_results": {"notes": ["At Sn1, a coarser mesh of k-points changes the quadrupole splitting by 0.01 mm/s.", "At Sn2 the calculation gives a quadrupole splitting of 0.00 mm/s, from Vzz = +0.051 along c and η = 0 (a coarser mesh of k-points changes it by 0.01 mm/s), with Vzz in 10²¹ V/m². The mesh changes the quadrupole splitting by more than its size, so it isn't given as a value.", "By Löwdin's projections, Sn1's valence shell holds 1.42 s and 2.56 p electrons, of which the p orbital along the axis of Vzz holds 0.86 electrons, and the two across it 0.85 each on average; Sn2's valence shell holds 1.42 s and 2.50 p electrons, of which the p orbital along the axis of Vzz holds 0.84 electrons, and the two across it 0.83 each on average. These counts move charge from anions to cations, so they compare only between sites with like neighbours, and to about 0.03 electron. In our tests an imbalance of under 0.2 electron followed the gradient poorly. In a few test crystals an s electron was worth about +3.6 mm/s of shift, and a p electron −0.4."]}, "run_times": {"this_property": ["r²SCAN single point with electric field gradients, 2 runs (20 atoms): 26 s (324 k-points) and 47 s (576 k-points) on 16 vCPUs (Intel Xeon).", "r²SCAN single point (20 atoms, 676 k-points): 75 s on 16 vCPUs (Intel Xeon).", "Together these used 39 vCPU-minutes."]}}